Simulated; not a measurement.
{"formula": "WRhPt4", "space_group": "Pmmm", "property": "orbital make-up of the electronic states", "method": {"name": "r²SCAN, with Löwdin's projections of the states", "program": "our DFT code", "known_error": "In our tests on 61 crystals, our DFT code and VASP agreed within 0.05 eV on a centre and 1 point on a share nine times in ten, but another choice of orbitals often changes a share by 10 to 60% of itself, and typically moves a centre by 0.1 eV, or by 0.3 for an early metal's d and 0.7 for a metal's p."}, "notes": ["Our DFT code projects the states on free atoms' orbitals, made orthogonal by Löwdin's method, and our own script averages over energy, so counts and shares are approximate.", "A shell's centre is the mean energy of the middle 80% of its filled states, over all its element's atoms, and its marks are the means around their 10% and 90% points. Its count includes its share of the bonds, so a formally empty shell has one too.", "Energies are from the Fermi level, and states are counted down to −12 eV, or −17 for W 5d. A shell may have gaps between its marks, so its centre is a mean and needn't be a level. Weight in a distant band can pull a mark far out, and the centre too.", "Densities of states are of both spins, and are converged to about 5%, except beside narrow peaks and in dips. Those at the Fermi level are averaged over about 0.1 eV, so beside a steep edge they take in its tail.", "The rest of the states lies in shells that aren't named, such as most elements' outer s, or in no orbital, as between the atoms. Most metals' empty p shells aren't projected on, so their neighbours' counts and shares take in part of that weight.", "These states are calculated without spin–orbit coupling, which would split Pt 5d and W 5d.", "The remaining notes are on the crystal's structure and ground state.", "A non-collinear magnetic order, of which none was calculated, may be lower.", "The magnetic orders were compared without spin–orbit coupling, which is strong on Rh, and can change which is lowest.", "r²SCAN can give a metal moments that are too large, or that the real one lacks, and can choose the wrong order."], "caution": "The crystal's structure or ground state is in some doubt; see the notes after the results.", "values": {"filled_shells": {"W 5d": {"electrons_per_atom": 4.8, "centre_eV": -3.68, "lower_mark_eV": -6.9, "upper_mark_eV": -0.8}, "Rh 4d": {"electrons_per_atom": 8.2, "centre_eV": -2.74, "lower_mark_eV": -5.6, "upper_mark_eV": -0.5}, "Pt 5d": {"electrons_per_atom": 8.9, "centre_eV": -3.95, "lower_mark_eV": -6.5, "upper_mark_eV": -1.2}}, "states_at_the_fermi_level_per_eV_per_atom": 0.69, "mean_states_per_eV_per_atom_in_ranges_from_the_fermi_level": {"−1.5 to 0 eV": 0.94, "−0.3 to 0 eV": 0.75, "0 to 0.3 eV": 0.85, "0 to 1.5 eV": 0.72}, "shares_at_the_fermi_level_percent": {"Pt 5d": 46, "Rh 4d": 30, "W 5d": 15, "the rest": 8}, "states_at_the_fermi_level_per_eV_per_atom_of_its_element": {"W 5d": 0.62, "Rh 4d": 1.25, "Pt 5d": 0.48}}, "structure": {"cell": {"a": 2.765, "b": 3.952, "c": 8.256}, "sites": [["W", "1a", 0, 0, 0], ["Rh", "1h", 0.5, 0.5, 0.5], ["Pt", "2q", 0, 0, 0.3323], ["Pt", "2t", 0.5, 0.5, 0.1624]], "relaxed_in": "r²SCAN", "starting_structure": "a calculated one from the Alexandria database"}, "ground_state": {"method": "r²SCAN", "program": "our DFT code", "energy_above_hull_meV_per_atom": 63, "magnetic_order": "ferromagnetic", "kind_of_order_is_decided_in_this_method": false}, "notes_on_the_results": {"notes": ["Within 1.5 eV of the Fermi level the density of states, per eV and atom and averaged over about 0.1 eV, is highest (1.16) at −1.35 eV. Within 1.5 eV of the Fermi level it is lowest (0.55) at +1.30 eV.", "The remaining notes are on the crystal's structure and ground state.", "The magnetic order is undecided, since the lowest states are too close to rank with confidence."]}, "run_times": {"this_property": ["Our DFT code, r²SCAN single point with density of states (6 atoms, 585 k-points, 3,264-point k-mesh for the density of states, spin-polarised): 38 s on 16 vCPUs (AMD EPYC)."]}}